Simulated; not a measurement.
{"title": "On β-ZrF₄(-111), AlCl₂(CH₃) hands one Cl to one Zr atom, and leaves with one of the surface's halogen atoms", "sort": "barrier of a ligand exchange", "process": "A model of a step in thermal atomic layer etching. Materials and reagents are varied systematically, so this pair needn't be a known or workable etch.", "equation": "F* + AlCl₂(CH₃) → Cl* + AlFCl(CH₃)", "notation": "A star marks what is bound to the surface. Each gas is the one written molecule, though some would condense or form dimers, as those of Al and Ga do strongly.", "surface": "β-ZrF₄(-111). The reacting atom is one of the top Zr atoms, chosen for its low coordination. It starts with 6 F as neighbours, of which 1 F is terminal. Only paths that hand the ligand to that atom were searched.", "series": [{"series": "On fluorides and fluorinated surfaces, AlCl₂(CH₃) hands one Cl to a metal atom, and leaves with one of the surface's halogen atoms", "what_changes": "the surface", "here": "β-ZrF₄(-111)"}, {"series": "On surfaces of ZrF₄, AlCl₂(CH₃) hands one Cl to a metal atom, and leaves with one of the surface's halogen atoms", "what_changes": "the face or the site", "here": "β-ZrF₄(-111)"}, {"series": "On β-ZrF₄(-111), a reagent hands one Cl to one Zr atom, and leaves with one of the surface's halogen atoms", "what_changes": "the reagent", "here": "AlCl₂(CH₃)"}, {"series": "On β-ZrF₄(-111), a compound of Al hands one Cl to one Zr atom, and leaves with one of the surface's halogen atoms", "what_changes": "the ligands that stay", "here": "AlCl₂(CH₃)"}], "method": {"slab": "The slab was cut from the crystal, at r²SCAN+rVV10's lattice, as a stoichiometric and nonpolar one whose ending the learned potential PET-MAD chose. Both its sides were relaxed in r²SCAN+rVV10 before its lowest atoms were held. For this record DFT relaxed all but the 40 held atoms of the slab's 135 (Zr₂₇F₁₀₈), in a periodic cell of 12.59 by 15.35 Å at 112° (1.80 nm²) that is 27.5 Å high.", "dft": "Plane-wave PAW DFT, with a cutoff of 570 eV (around which the plane waves fade out), the Γ point alone, Gaussian smearing of 0.02 eV and a dipole correction. Each gas is one molecule in a box, at the same cutoff. Structures were converged on r²SCAN+rVV10's own forces, to 0.03 eV/Å unless a doubt says otherwise, by our optimiser, in which a learned potential only chooses the next point. Each energy is then a single point with a search for lower electronic states, magnetic ones included. The values in HSE06-D3(BJ), rev-vdW-DF2, RPBE and ωB97M-V are such single points on r²SCAN+rVV10's structures, and not those methods' own minima or saddles. RPBE has no dispersion term, so can put a state that dispersion binds, as it does a large adsorbed molecule, far too high.", "search": "Paths were searched with the potential PET-MAD (PET-MAD-S 1.6, learned from r²SCAN without spin), with D3(BJ) added. From 30 choices of reacting atoms it relaxed 224 poses with the bonds half made, tried to climb from 44 of them to saddles, and drove the bonds from 20 other starts, and found 21 paths, repeats included. The choices were of these sorts: Al goes to a terminal F of the same Zr atom; Al goes to a terminal F that isn't bonded to that Zr atom; Al goes to a bridging F of the same Zr atom. 3 of the lowest paths were then tried in DFT. The record gives one that runs downhill from the gas if there is one, and otherwise the lowest, preferring those without side reactions. Each saddle has a negative curvature in DFT, and was followed down on both sides. A lower path, or another reaction altogether, may exist. Any barrier between the gas and the path's start wasn't searched for in DFT. Where a path's products lie above its saddle, it was ranked mostly by their energy in the potential. The potential also searched for deeper bound states, from about 30 starts in which the ligand had already passed. DFT relaxed the deeper bound state itself from a given start, which was adapted from a like gas's structure on this face.", "zero_point_terms": "They are harmonic, from the vibrations of 14 atoms at and around the reacting bonds, with all the others held.", "warnings": "The optimiser's points go through the program's interface for dynamics, which can warn of a trajectory's energy whenever the search jumps to an unrelated structure. A real change of electronic state at a given structure shows against its single point, and is then listed as a doubt."}, "known_errors": ["This sort missed our check against the temperatures at which chlorosilanes begin to exchange Cl for F on fluoride powders, which tests only an order. Over 14 cases, the path's highest point over the free reagent in r²SCAN+rVV10 put 16 of 22 like pairs (73%) in the measured order, where the mark was 75% and chance gives 50%. No other reagent or sort of surface was tested. Si(CH₃)₄, which doesn't react, lay above SiCl₄ on 5 of the 5 fluorides that have both values, where the mark was 5 of 6. No single step's measured barrier was found.", "A search with twice the effort and another seed led DFT to a highest saddle or a product over 0.1 eV lower in 8 of 28 repeated cases (by up to 1.19 eV), and to another sort of outcome in 3. On bare oxides alone, it found a lower one in 4 of 7. A finer k-mesh changed 14 cases' energies by 0.003 eV on average (0.4% of their mean size), and by at most 0.01.", "Molecules and crystals passed our check of the changes between like cases, against measured or tabulated enthalpies, which include the vibrations that these energies lack. r²SCAN+rVV10's mean errors, with their shares of the enthalpies' mean size, were 0.17 eV (5%) for 19 sublimations of halides, 0.10 eV (9%) for 13 gaseous dimers and adducts, 0.31 eV (33%) for 9 gas reactions that each exchange two to four F for Cl (half of it from InF₃ alone) and 0.33 eV (35%) for 4 reactions that form gaseous acetylacetonates. In the first two groups its values mostly lie above the enthalpies. On r²SCAN+rVV10's structures the four shares were 4, 8, 50 and 52% in HSE06-D3(BJ); 11, 10, 39 and 46% in rev-vdW-DF2; 43, 42, 41 and 53% in RPBE; 4, 5, 35 and 24% in ωB97M-V.", "Energies are electronic ones, extrapolated to no smearing, with no zero-point, thermal or entropy terms and no spin–orbit coupling. They hold for this slab and coverage, and the slab's size wasn't varied for this case."], "doubts": ["Some of these results are doubtful; see the notes after them."], "reacting_bonds": {"site_and_mechanism": "Al goes to a terminal F of the same Zr atom", "bonds_to_form": ["Cl137–Zr17", "Al136–F112"], "bonds_to_break": ["Al136–Cl137"], "bonds_free_to_break_or_stay": ["F112–Zr17"]}, "outcome": "One saddle was found on the path. This path's largest rise is from the adsorbed complex to the products apart. Off this path, a larger rise is the leaving molecule's desorption (with any later settling of the surface), after the exchange, from the most strongly bound state that was found.", "values": [{"quantity": "barrier", "definition": "The energy of the saddle less that of the adsorbed complex. The path itself starts 0.42 eV above the latter, and no barrier between those two was calculated.", "eV": {"r²SCAN+rVV10": 0.64, "HSE06-D3(BJ)": 0.62, "rev-vdW-DF2": 0.58, "RPBE": 0.29, "ωB97M-V": 0.64}, "agreement": "The slab's 4 methods with dispersion span 0.06 eV, or 9% of r²SCAN+rVV10's value.", "zero_point_term_to_add_eV": {"r²SCAN+rVV10": -0.01}}, {"quantity": "saddle's energy from the gas", "definition": "The energy of the saddle less that of the reactants apart. It's negative where the saddle lies below the gas's level.", "eV": {"r²SCAN+rVV10": -1.06, "HSE06-D3(BJ)": -1.0, "rev-vdW-DF2": -0.74, "RPBE": 0.2, "ωB97M-V": -1.0}, "agreement": "The slab's 4 methods with dispersion agree on the sign, and span 0.32 eV, or 30% of r²SCAN+rVV10's value. RPBE, without dispersion, has the opposite sign to r²SCAN+rVV10.", "zero_point_term_to_add_eV": {"r²SCAN+rVV10": 0.06}}, {"quantity": "reverse barrier", "definition": "The energy of the saddle less that of the path's end.", "eV": {"r²SCAN+rVV10": 0.37, "HSE06-D3(BJ)": 0.33, "rev-vdW-DF2": 0.34, "RPBE": 0.42, "ωB97M-V": 0.36}, "agreement": "The slab's 4 methods with dispersion span 0.04 eV, or 11% of r²SCAN+rVV10's value.", "zero_point_term_to_add_eV": {"r²SCAN+rVV10": 0.01}}, {"quantity": "largest rise", "definition": "Each method's own largest rise from one state to a later one, between the reactants and the products, among the path's states that it calculated. In r²SCAN+rVV10 it's from the adsorbed complex to the products apart.", "eV": {"r²SCAN+rVV10": 1.73, "HSE06-D3(BJ)": 1.64, "rev-vdW-DF2": 1.35, "RPBE": 0.35, "ωB97M-V": 1.7}, "agreement": "The slab's 4 methods with dispersion span 0.38 eV, or 22% of r²SCAN+rVV10's value.", "zero_point_term_to_add_eV": {"r²SCAN+rVV10": -0.06}}, {"quantity": "adsorption energy", "definition": "The energy of the adsorbed complex less that of the reactants apart. It's negative where the gas binds. That state is a chemically bound adduct, with Al136–F120 formed. Only places near the reacting sites were searched.", "eV": {"r²SCAN+rVV10": -1.7, "HSE06-D3(BJ)": -1.62, "rev-vdW-DF2": -1.31, "RPBE": -0.09, "ωB97M-V": -1.64}, "agreement": "The slab's 4 methods with dispersion agree on the sign, and span 0.39 eV, or 23% of r²SCAN+rVV10's value. RPBE, without dispersion, has the same sign as r²SCAN+rVV10.", "zero_point_term_to_add_eV": {"r²SCAN+rVV10": 0.07}}, {"quantity": "reaction energy", "definition": "The energy of the products apart less that of the reactants apart. It's negative where the step releases energy. The surface after was relaxed from this path's end, and may not be in its lowest form.", "eV": {"r²SCAN+rVV10": 0.03, "HSE06-D3(BJ)": 0.03, "rev-vdW-DF2": 0.03, "RPBE": 0.12, "ωB97M-V": 0.06}, "agreement": "The slab's 4 methods with dispersion agree on the sign, and span 0.03 eV.", "zero_point_term_to_add_eV": {"r²SCAN+rVV10": 0.0}}, {"quantity": "reaction energy before anything leaves", "definition": "The energy of the path's end less that of the reactants apart.", "eV": {"r²SCAN+rVV10": -1.43, "HSE06-D3(BJ)": -1.33, "rev-vdW-DF2": -1.08, "RPBE": -0.23, "ωB97M-V": -1.37}, "agreement": "The slab's 4 methods with dispersion agree on the sign, and span 0.35 eV, or 24% of r²SCAN+rVV10's value. RPBE, without dispersion, has the same sign as r²SCAN+rVV10.", "zero_point_term_to_add_eV": {"r²SCAN+rVV10": 0.05}}, {"quantity": "desorption energy of what leaves", "definition": "The energy of the products apart less that of the path's end. It includes the surface's relaxation afterwards, and no barrier to it was searched for.", "eV": {"r²SCAN+rVV10": 1.46, "HSE06-D3(BJ)": 1.36, "rev-vdW-DF2": 1.11, "RPBE": 0.35, "ωB97M-V": 1.43}, "agreement": "The slab's 4 methods with dispersion agree on the sign, and span 0.35 eV, or 24% of r²SCAN+rVV10's value. RPBE, without dispersion, has the same sign as r²SCAN+rVV10.", "zero_point_term_to_add_eV": {"r²SCAN+rVV10": -0.05}}, {"quantity": "energy of the deepest bound state that was found", "definition": "From the reactants apart. DFT relaxed it from a given start. The way into it wasn't calculated. In it the exchange is done, and the molecule that is to leave is still adsorbed. It has the bonds Zr5–Cl138 2.87, Zr17–F112 2.21, Zr17–Cl137 2.34, F112–Al136 1.74, F120–Al136 1.77, Al136–Cl138 2.18 and Al136–C139 1.91 Å.", "eV": {"r²SCAN+rVV10": -1.96, "HSE06-D3(BJ)": -1.82, "rev-vdW-DF2": -1.52, "RPBE": -0.28, "ωB97M-V": -1.89}, "agreement": "The slab's 4 methods with dispersion agree on the sign, and span 0.44 eV, or 22% of r²SCAN+rVV10's value. RPBE, without dispersion, has the same sign as r²SCAN+rVV10."}, {"quantity": "rise from that state", "definition": "The energy of the leaving gas and the surface after the step, less that state's. It is the leaving molecule's desorption (with any later settling of the surface), after the exchange, from the most strongly bound state that was found. It matters only if the molecule reaches that state. The other values count from the path's own states.", "eV": {"r²SCAN+rVV10": 2.0, "HSE06-D3(BJ)": 1.85, "rev-vdW-DF2": 1.56, "RPBE": 0.4, "ωB97M-V": 1.95}, "agreement": "The slab's 4 methods with dispersion span 0.44 eV, or 22% of r²SCAN+rVV10's value."}], "rate_constants": {"about": "log₁₀ of rates in s⁻¹ over one saddle at one site, by harmonic transition-state theory. Each takes its method's energies, and r²SCAN+rVV10's quantum vibrations of the atoms that the zero-point terms cover, with those under 50 cm⁻¹ raised to that. The spread is that of the methods with dispersion. It isn't the whole error, since tunnelling, other paths, anharmonic motion and the other atoms' entropy are left out. None is given where a barrier is too low for the theory, or from a molecule that the method binds by under 3kT. They haven't been checked against measurements, and aren't rates of growth or etching.", "tables": [{"of": "From the gas over the saddle. It's for a free site and an ideal gas at 1 Torr, and holds while adsorbed molecules mostly desorb again. None is given where they would mostly fill the site. The products lie above this saddle, so the whole step can be far slower.", "rates": [{"celsius": 350, "log10_per_second": {"r²SCAN+rVV10": null, "HSE06-D3(BJ)": null, "rev-vdW-DF2": 4.1, "RPBE": -3.4, "ωB97M-V": null}}]}, {"of": "From the adsorbed complex over the saddle. The molecule can desorb instead, so this doesn't rank gases by how readily they react. The products lie above this saddle, so the whole step can be far slower.", "rates": [{"celsius": 150, "log10_per_second": {"r²SCAN+rVV10": 5.4, "HSE06-D3(BJ)": 5.6, "rev-vdW-DF2": 6.1, "RPBE": null, "ωB97M-V": 5.4}, "spread_in_decades": 0.7}, {"celsius": 250, "log10_per_second": {"r²SCAN+rVV10": 6.9, "HSE06-D3(BJ)": 7.0, "rev-vdW-DF2": 7.4, "RPBE": null, "ωB97M-V": 6.8}, "spread_in_decades": 0.6}, {"celsius": 350, "log10_per_second": {"r²SCAN+rVV10": 7.9, "HSE06-D3(BJ)": 8.0, "rev-vdW-DF2": 8.3, "RPBE": null, "ωB97M-V": 7.8}, "spread_in_decades": 0.5}]}, {"of": "Backwards from the path's end over the saddle. The molecule can desorb instead, so this doesn't rank gases by how readily they react.", "rates": [{"celsius": 150, "log10_per_second": {"r²SCAN+rVV10": 7.9, "HSE06-D3(BJ)": 8.3, "rev-vdW-DF2": 8.2, "RPBE": 7.2, "ωB97M-V": 7.9}, "spread_in_decades": 0.4}, {"celsius": 250, "log10_per_second": {"r²SCAN+rVV10": 8.7, "HSE06-D3(BJ)": 9.1, "rev-vdW-DF2": 9.0, "RPBE": 8.2, "ωB97M-V": 8.8}, "spread_in_decades": 0.4}, {"celsius": 350, "log10_per_second": {"r²SCAN+rVV10": 9.3, "HSE06-D3(BJ)": 9.6, "rev-vdW-DF2": 9.5, "RPBE": 8.8, "ωB97M-V": 9.3}, "spread_in_decades": 0.3}]}]}, "notes": ["The bond Al136–F112 is already made at the path's start, so the reagent is chemically bound there, and any barrier to that bond's forming is unknown."], "states": {"about": "All of these are r²SCAN+rVV10's, unless a key names another method. An atom's number is its place in the cell, and a bonded neighbour is any atom within about 1.3 times the sum of the covalent radii, which at a saddle can be a mere contact. Energies count from the surface before the step, with any arriving gas far away. An imaginary wavenumber is from DFT's curvature along a direction that the optimiser's model gave, so its size is a lower limit. Stiff vibrations are the harmonic ones above 1300 cm⁻¹, of the atoms around the reacting bonds alone. A slab's gap and edges are those of the whole thin slab at its k-points, surface states and underside included, so they aren't the material's own. Where a molecule has no bound empty level, its LUMO is a state of its box. The dipole is the whole cell's, and is positive where its positive end is on top.", "in_order": [{"state": "the surface before the step", "is": "a minimum", "lengths_Å": {"F112–Zr17": 1.88}, "bonded_neighbours_Å": {"Zr17": "F112 1.88, F49 1.99, F70 2.06, F61 2.09, F73 2.10, F77 2.11", "F112": "Zr17 1.88"}, "bader_charges_e": {"Zr17": 2.89, "F112": -0.66}, "gap_eV": {"r²SCAN+rVV10": 5.53, "HSE06-D3(BJ)": 7.03}, "band_edges_from_the_vacuum_eV": {"r²SCAN+rVV10": {"highest_filled": -10.1, "lowest_empty": -4.57}, "HSE06-D3(BJ)": {"highest_filled": -11.23, "lowest_empty": -4.21}}, "dipole_e_Å": 0.5}, {"state": "the arriving gas", "is": "a molecule of AlCH₃Cl₂", "lengths_Å": {"Al136–Cl137": 2.09}, "stiff_vibrations_per_cm": [1441, 1443, 3030, 3098, 3125], "bonded_neighbours_Å": {"Al136": "C139 1.92, Cl138 2.09, Cl137 2.09", "Cl137": "Al136 2.09"}, "bader_charges_e": {"Al136": 2.39, "Cl137": -0.83}, "homo_lumo_gap_eV": {"r²SCAN+rVV10": 6.51, "HSE06-D3(BJ)": 7.2}}, {"state": "the adsorbed complex", "is": "a minimum off the path, the lowest that was found with the gas whole, which may lie at another site", "energy_eV": -1.7, "lengths_Å": {"Al136–Cl137": 2.2, "Al136–F120": 1.77, "Cl138–Zr5": 2.79}, "stiff_vibrations_per_cm": [1437, 1441, 3022, 3092, 3122], "bonded_neighbours_Å": {"Zr5": "F118 1.87, F106 2.07, F99 2.07, F40 2.09, F49 2.28, F42 2.32, F98 2.37, Cl138 2.79", "F120": "Al136 1.77, Zr20 2.17", "Al136": "F120 1.77, C139 1.92, Cl138 2.19, Cl137 2.20", "Cl137": "Al136 2.20, Zr17 2.79", "Cl138": "Al136 2.19, Zr5 2.79"}, "bader_charges_e": {"Zr5": 2.88, "F120": -0.85, "Al136": 2.46, "Cl137": -0.77, "Cl138": -0.76, "sum over the atoms from the gas": 0.21}, "gap_eV": {"r²SCAN+rVV10": 3.58, "HSE06-D3(BJ)": 4.63}, "dipole_e_Å": 0.6, "other_bonds_since_the_reactants": "Zr5–Cl138 and F120–Al136 formed"}, {"state": "the path's start", "is": "a minimum", "energy_eV": -1.28, "lengths_Å": {"Cl137–Zr17": 2.63, "Al136–F112": 1.79, "Al136–Cl137": 2.27, "F112–Zr17": 2.11}}, {"state": "the saddle", "is": "a saddle", "energy_eV": -1.06, "lengths_Å": {"Cl137–Zr17": 2.53, "Al136–F112": 1.8, "Al136–Cl137": 2.47, "F112–Zr17": 2.12}, "angles_deg": {"Al136–Cl137–Zr17": 83, "F112–Zr17–Cl137": 70, "Cl137–Al136–F112": 76, "Zr17–F112–Al136": 114}, "imaginary_wavenumber_per_cm": 83, "stiff_vibrations_per_cm": [1452, 1454, 3021, 3088, 3097], "bonded_neighbours_Å": {"Zr17": "F49 1.92, F77 2.10, F70 2.12, F112 2.12, F61 2.13, F73 2.16, Cl137 2.53", "F112": "Al136 1.80, Zr17 2.12", "Al136": "F112 1.80, F110 2.31, C139 1.94, Cl138 2.09, Cl137 2.47", "Cl137": "Al136 2.47, Zr17 2.53"}, "bader_charges_e": {"Zr17": 2.84, "F112": -0.83, "Al136": 2.47, "Cl137": -0.7}, "gap_eV": {"r²SCAN+rVV10": 3.01, "HSE06-D3(BJ)": 4.03}, "dipole_e_Å": 0.24, "other_bonds_since_the_reactants": "F110–Al136 formed"}, {"state": "the path's end", "is": "a minimum", "energy_eV": -1.43, "lengths_Å": {"Cl137–Zr17": 2.36, "Al136–F112": 1.77, "Al136–Cl137": 3.83, "F112–Zr17": 2.16}, "stiff_vibrations_per_cm": [1443, 1445, 3013, 3077, 3105], "bonded_neighbours_Å": {"Zr17": "F49 2.04, F70 2.10, F61 2.13, F77 2.13, F112 2.16, F73 2.25, Cl137 2.36", "F112": "Al136 1.77, Zr17 2.16", "Al136": "F112 1.77, F110 1.82, C139 1.92, Cl138 2.09", "Cl137": "Zr17 2.36"}, "bader_charges_e": {"Zr17": 2.81, "F112": -0.85, "Al136": 2.5, "Cl137": -0.57}, "gap_eV": {"r²SCAN+rVV10": 3.31, "HSE06-D3(BJ)": 4.36}, "dipole_e_Å": 0.38, "other_bonds_since_the_reactants": "F110–Al136 formed"}, {"state": "the surface after the step", "is": "a minimum", "lengths_Å": {"Cl137–Zr17": 2.33}, "bonded_neighbours_Å": {"Zr17": "F49 1.99, F70 2.06, F61 2.09, F73 2.09, F77 2.11, Cl137 2.33", "Cl137": "Zr17 2.33"}, "bader_charges_e": {"Zr17": 2.8, "Cl137": -0.58}, "gap_eV": {"r²SCAN+rVV10": 4.6, "HSE06-D3(BJ)": 5.64}, "band_edges_from_the_vacuum_eV": {"r²SCAN+rVV10": {"highest_filled": -9.16, "lowest_empty": -4.56}, "HSE06-D3(BJ)": {"highest_filled": -9.83, "lowest_empty": -4.19}}, "dipole_e_Å": 0.51}, {"state": "the leaving gas", "is": "a molecule of AlCH₃ClF", "lengths_Å": {"Al136–F112": 1.64}, "stiff_vibrations_per_cm": [1443, 1445, 3030, 3100, 3125], "bonded_neighbours_Å": {"F112": "Al136 1.64", "Al136": "F112 1.64, C139 1.92, Cl138 2.09"}, "bader_charges_e": {"F112": -0.89, "Al136": 2.44}, "homo_lumo_gap_eV": {"r²SCAN+rVV10": 6.88, "HSE06-D3(BJ)": 7.4}}]}, "structures": {"about": "Positions in Å of the reacting groups and the atoms that hold them, with the vacuum along +z. The minima and saddles are r²SCAN+rVV10's. The slab is periodic in its plane, so two bonded atoms may be printed a cell apart.", "the path's start": "Zr17 1.16 2.73 14.82; F49 -0.48 1.66 14.79; F61 -0.13 4.34 14.35; F70 2.46 1.17 14.35; F73 2.81 3.96 14.40; F77 0.92 2.72 12.77; F110 3.56 5.92 15.84; F112 1.14 4.08 16.45; Al136 1.63 3.49 18.07; Cl137 1.66 1.45 17.06; Cl138 -0.06 3.65 19.30; C139 3.40 4.05 18.56; H140 3.73 3.56 19.48; H141 4.13 3.83 17.78; H142 3.44 5.13 18.74", "the saddle": "Zr17 1.23 2.80 14.85; F49 -0.33 1.69 14.94; F61 -0.17 4.34 14.38; F70 2.49 1.17 14.37; F73 2.96 3.95 14.27; F77 0.93 2.73 12.78; F110 3.45 5.96 15.83; F112 1.48 4.44 16.18; Al136 2.87 4.27 17.31; Cl137 1.99 1.98 17.12; Cl138 2.23 5.25 19.04; C139 4.72 3.75 17.05; H140 4.99 3.00 17.79; H141 4.90 3.29 16.07; H142 5.39 4.60 17.17", "the path's end": "Zr17 1.08 2.69 14.90; F49 -0.65 1.64 14.63; F61 -0.19 4.32 14.42; F70 2.50 1.22 14.39; F73 2.85 3.98 14.37; F77 0.86 2.69 12.78; F110 3.40 5.95 15.89; F112 1.37 4.28 16.33; Al136 2.69 4.99 17.26; Cl137 1.14 1.50 16.95; Cl138 1.84 6.42 18.54; C139 4.04 3.70 17.71; H140 3.72 3.02 18.50; H141 4.32 3.07 16.85; H142 4.96 4.19 18.06", "the deeper bound state": "Zr5 -2.63 0.71 14.01; Zr17 1.08 2.65 14.90; F49 -0.75 1.67 14.71; F61 -0.13 4.32 14.38; F70 2.58 1.21 14.47; F73 2.69 3.93 14.36; F77 0.82 2.61 12.80; F112 0.97 0.92 16.27; F120 0.90 -1.09 14.54; Al136 0.50 -0.76 16.23; Cl137 1.15 3.73 16.98; Cl138 -1.68 -0.84 16.23; C139 1.38 -1.84 17.54; H140 1.10 -2.89 17.46; H141 2.47 -1.79 17.45; H142 1.12 -1.50 18.55"}, "notes_on_the_results": {"doubts": ["The path's start lies 0.42 eV above the adsorbed complex. No path up to it was converged, so a higher saddle may lie there."]}, "run_times": ["search for a molecule's low forms with the learned potential OrbMol-v2, 2 runs (7 atoms): 12 to 16 s each on 8 vCPUs (AMD EPYC).", "search for the step's paths with the learned potential PET-MAD and D3(BJ) (142 atoms): 8,135 s on 16 vCPUs (AMD EPYC).", "r²SCAN+rVV10 relaxation, with the learned potential PET-MAD choosing the steps, 14 runs (135 to 142 atoms): 48 to 231 s each on 16 vCPUs (AMD EPYC, AMD EPYC 9755, Intel Xeon).", "r²SCAN+rVV10 single point, with a search for lower electronic states, 17 runs (135 to 142 atoms): 111 to 417 s each on 16 vCPUs (AMD EPYC, AMD EPYC 9755, Intel Xeon, Intel Xeon 6975P-C).", "r²SCAN+rVV10 relaxation of a molecule in the DFT code, with the learned potential PET-MAD choosing the steps, 3 runs (7 atoms): 19 to 35 s each on 8 vCPUs (AMD EPYC, AMD EPYC 9755).", "r²SCAN+rVV10 single point of a molecule in the DFT code, with a search for lower electronic states, 5 runs (7 atoms): 25 to 82 s each on 8 vCPUs (AMD EPYC, AMD EPYC 9755).", "r²SCAN+rVV10 search for saddles and their ends in the DFT code, with the learned potential PET-MAD choosing the steps (142 atoms): 2,983 s on 16 vCPUs (Intel Xeon).", "rev-vdW-DF2 single point of a molecule in the DFT code, with a search for lower electronic states, 4 runs (7 atoms): 22 to 67 s each on 8 vCPUs (AMD EPYC).", "RPBE single point of a molecule in the DFT code, with a search for lower electronic states, 4 runs (7 atoms): 15 to 33 s each on 8 vCPUs (AMD EPYC).", "HSE06-D3(BJ) single point of a molecule in the DFT code, with a search for lower electronic states, 4 runs (7 atoms): 30 to 79 s each on 8 vCPUs (AMD EPYC).", "ωB97M-V single point of a molecule in the DFT code, with a search for lower electronic states, 2 runs (7 atoms): 51 to 94 s each on 8 vCPUs (AMD EPYC).", "rev-vdW-DF2 single point, with a search for lower electronic states, 4 runs (135 to 142 atoms): 48 to 277 s each on 16 vCPUs (AMD EPYC, AMD EPYC 9755, Intel Xeon).", "RPBE single point, with a search for lower electronic states, 4 runs (135 to 142 atoms): 36 to 108 s each on 16 vCPUs (AMD EPYC, AMD EPYC 9755).", "HSE06-D3(BJ) single point, with a search for lower electronic states, 2 runs (135 atoms): 727 to 883 s each on 16 vCPUs (Intel Xeon).", "ωB97M-V single point, with a search for lower electronic states, 2 runs (135 atoms): 2,100 to 4,753 s each on 16 vCPUs (AMD EPYC, Intel Xeon).", "rev-vdW-DF2 single points on 4 structures in the DFT code, with a search for lower electronic states (142 atoms): 244 s on 16 vCPUs (AMD EPYC).", "RPBE single points on 4 structures in the DFT code, with a search for lower electronic states (142 atoms): 348 s on 16 vCPUs (Intel Xeon 6975P-C).", "HSE06-D3(BJ) single points on 4 structures in the DFT code, with a search for lower electronic states (142 atoms): 85 s on one H100.", "ωB97M-V single points on 4 structures in the DFT code, with a search for lower electronic states (142 atoms): 274 s on one H100.", "r²SCAN+rVV10 force constants by finite differences in the DFT code, 5 runs (135 to 142 atoms): 1,031 to 2,068 s each on 16 vCPUs (AMD EPYC, Intel Xeon, Intel Xeon 6975P-C).", "r²SCAN+rVV10 force constants by finite differences in the DFT code, 2 runs (7 atoms): 154 to 228 s each on 8 vCPUs (AMD EPYC).", "search for bound states with the learned potential PET-MAD and D3(BJ) (142 atoms): 351 s on 16 vCPUs (Intel Xeon).", "HSE06-D3(BJ) single point, with a search for lower electronic states (142 atoms): 25 s on one H100.", "ωB97M-V single point, with a search for lower electronic states, 2 runs (135 to 142 atoms): 58 to 65 s each on one H100.", "HSE06-D3(BJ) single point, with a search for lower electronic states (135 atoms): 21 s on one H200.", "search for low forms with the learned potential PET-MAD and D3(BJ) (135 atoms): 1,232 s on 16 vCPUs (Intel Xeon).", "r²SCAN+rVV10 relaxation of a molecule in the DFT code, with the learned potential OrbMol-v2 choosing the steps, 2 runs (7 atoms): 20 to 31 s each on 16 vCPUs (AMD EPYC).", "a run of the DFT code that needed more memory, 2 runs (7 atoms): 47 to 75 s each on 8 vCPUs (AMD EPYC).", "ωB97M-V single point of a molecule in the DFT code, with a search for lower electronic states, 2 runs (7 atoms): 16 to 18 s each on one H200."]}